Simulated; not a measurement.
{"series": "Y on B's site in different crystals, at a charge of +2, as a scatterer of heat", "what_changes": "the host, in order of its own conductivity", "about": "These values are gathered from the members' own records, and the series may have further members that aren't given here. A pair of members is compared in the methods that have both. The methods disagree on it if two put it in opposite orders, each by more than any stated margin, and it's otherwise too close to tell if one is within that margin. Signs are counted likewise. A percentage is null where the mean size is within the margin. Agreement between methods doesn't show that they're right.", "quantities": [{"quantity": "the thermal resistivity that 1e20 defects per cm³ add at 300 K, in m K/kW", "methods_and_checks": ["Each value is from VASP's force constants in that method, our T-matrix for one defect, and phono3py's Boltzmann equation, with our own sum over the three lowest branches. HSE06 and PBEsol take part of their force constants from r²SCAN, so the three aren't independent. Scattering by free carriers is left out, and for dopants that give them the measured added resistivity is typically four times r²SCAN's. For other impurities r²SCAN's is typically off by a factor of 1.6, either way. Both missed our pass mark of 1.5. Defects nearly always lower the conductivity, so the tally of signs says little here."], "members": [{"member": "BP", "note": "It's rough in r²SCAN, for a reason that its own record gives. In r²SCAN the guest has moved 0.7 Å off the site of the B that it replaces, so it isn't a plain substitution.", "r²SCAN": 7.96}, {"member": "BAs", "note": "It's rough in r²SCAN, for a reason that its own record gives. In r²SCAN the guest has moved 1.0 Å off the site of the B that it replaces, so it isn't a plain substitution.", "r²SCAN": 12.7}]}, {"quantity": "the fall in the conductivity, as a mean over directions, at 300 K with 1e20 defects per cm³, in per cent", "methods_and_checks": ["Each value is from VASP's force constants in that method, our T-matrix for one defect, and phono3py's Boltzmann equation, with our own sum over the three lowest branches. HSE06 and PBEsol take part of their force constants from r²SCAN, so the three aren't independent. Scattering by free carriers is left out, and for dopants that give them the measured added resistivity is typically four times r²SCAN's. For other impurities r²SCAN's is typically off by a factor of 1.6, either way. Both missed our pass mark of 1.5. Defects nearly always lower the conductivity, so the tally of signs says little here."], "members": [{"member": "BP", "note": "It's rough in r²SCAN, for a reason that its own record gives. In r²SCAN the guest has moved 0.7 Å off the site of the B that it replaces, so it isn't a plain substitution.", "r²SCAN": 78.2}, {"member": "BAs", "note": "It's rough in r²SCAN, for a reason that its own record gives. In r²SCAN the guest has moved 1.0 Å off the site of the B that it replaces, so it isn't a plain substitution.", "r²SCAN": 94.8}]}, {"quantity": "the guest's mean stiffness against being moved alone, as a change in per cent from that of the atom that it replaces", "methods_and_checks": ["Each value is from VASP's force constants in that method, our T-matrix for one defect, and phono3py's Boltzmann equation, with our own sum over the three lowest branches. HSE06 and PBEsol take part of their force constants from r²SCAN, so the three aren't independent. Scattering by free carriers is left out, and for dopants that give them the measured added resistivity is typically four times r²SCAN's. For other impurities r²SCAN's is typically off by a factor of 1.6, either way. Both missed our pass mark of 1.5."], "members": [{"member": "BP", "note": "It's rough in r²SCAN, for a reason that its own record gives. In r²SCAN the guest has moved 0.7 Å off the site of the B that it replaces, so it isn't a plain substitution.", "r²SCAN": -17.0}, {"member": "BAs", "note": "It's rough in r²SCAN, for a reason that its own record gives. In r²SCAN the guest has moved 1.0 Å off the site of the B that it replaces, so it isn't a plain substitution.", "r²SCAN": -2.0}]}]}